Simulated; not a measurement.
{"formula": "LaZnTl", "space_group": "P6_3/mmc", "property": "orbital make-up of the electronic states", "method": {"name": "r²SCAN, with Löwdin's projections of the states", "program": "our DFT code", "known_error": "In our tests on 61 crystals, our DFT code and VASP agreed within 0.05 eV on a centre and 1 point on a share nine times in ten, but another choice of orbitals often changes a share by 10 to 60% of itself, and typically moves a centre by 0.1 eV, or by 0.3 for an early metal's d and 0.7 for a metal's p."}, "notes": ["Our DFT code projects the states on free atoms' orbitals, made orthogonal by Löwdin's method, and our own script averages over energy, so counts and shares are approximate.", "A shell's centre is the mean energy of the middle 80% of its filled states, over all its element's atoms, and its marks are the means around their 10% and 90% points. Its count includes its share of the bonds, so a formally empty shell has one too.", "In our tests against measurement (in arXiv:1505.05245 and arXiv:2007.11150), r²SCAN put the d states of Zn and Cd 1.6 to 3.2 eV too high.", "Energies are from the Fermi level, and states are counted down to −12 eV, or −17 for La 5d, Zn 3d, Tl 6s and Tl 6p. A shell may have gaps between its marks, so its centre is a mean and needn't be a level. Weight in a distant band can pull a mark far out, and the centre too.", "Densities of states are of both spins, and are converged to about 5%, except beside narrow peaks and in dips. Those at the Fermi level are averaged over about 0.1 eV, so beside a steep edge they take in its tail.", "The rest of the states lies in shells that aren't named, such as most elements' outer s, or in no orbital, as between the atoms. Most metals' empty p shells aren't projected on, so their neighbours' counts and shares take in part of that weight.", "The d shell of La is wide enough to take in part of the neighbours' states, so its weight in the filled states and at the Fermi level can be too high.", "The f shell of La is empty in the free atom, so its count is mixed in from other states, and its weight in the filled states and at the Fermi level depends much on the projection.", "These states are calculated without spin–orbit coupling, which would split Tl 6p.", "The remaining notes are on the crystal's structure and ground state.", "A real form can lie above another if it is made at high pressure or temperature. DFT can also misrank two forms, as r²SCAN puts rutile above anatase, and hcp Co above bcc."], "caution": "The crystal's structure or ground state is in some doubt; see the notes after the results.", "values": {"filled_shells": {"La 5d": {"electrons_per_atom": 2.2, "centre_eV": -1.95, "lower_mark_eV": -6.7, "upper_mark_eV": -0.2}, "La 4f": {"electrons_per_atom": 0.1, "centre_eV": -1.32, "lower_mark_eV": -5.4, "upper_mark_eV": -0.2}, "Zn 3d": {"electrons_per_atom": 10.0, "centre_eV": -7.41, "lower_mark_eV": -7.7, "upper_mark_eV": -7.2}, "Tl 6s": {"electrons_per_atom": 1.4, "centre_eV": -6.97, "lower_mark_eV": -8.1, "upper_mark_eV": -3.6}, "Tl 6p": {"electrons_per_atom": 2.7, "centre_eV": -1.7, "lower_mark_eV": -4.6, "upper_mark_eV": -0.4}}, "states_at_the_fermi_level_per_eV_per_atom": 0.31, "mean_states_per_eV_per_atom_in_ranges_from_the_fermi_level": {"−1.5 to 0 eV": 0.69, "−0.3 to 0 eV": 0.59, "0 to 0.3 eV": 0.47, "0 to 1.5 eV": 0.58}, "shares_at_the_fermi_level_percent": {"La 5d": 63, "Tl 6p": 22, "La 4f": 5, "Tl 6s": 1, "Zn 3d": 1, "the rest": 9}, "states_at_the_fermi_level_per_eV_per_atom_of_its_element": {"La 5d": 0.59, "La 4f": 0.046, "Zn 3d": 0.007, "Tl 6s": 0.008, "Tl 6p": 0.2}}, "structure": {"cell": {"a": 4.763, "c": 8.003}, "sites": [["La", "2a", 0, 0, 0], ["Zn", "2c", "1/3", "2/3", 0.25], ["Tl", "2d", "1/3", "2/3", 0.75]], "relaxed_in": "r²SCAN", "starting_structure": "a calculated one from the Materials Project"}, "ground_state": {"method": "r²SCAN", "program": "our DFT code", "energy_above_hull_meV_per_atom": 45, "magnetic_order": "ferromagnetic", "kind_of_order_is_decided_in_this_method": false}, "notes_on_the_results": {"notes": ["Within 1.5 eV of the Fermi level the density of states, per eV and atom and averaged over about 0.1 eV, is highest (1.31) at the upper end of that range. Within 1.5 eV of the Fermi level it is lowest (0.31) at the Fermi level.", "The remaining notes are on the crystal's structure and ground state.", "The crystal lies 45 meV per atom above another structure of this formula, one from OQMD in space group P6_3mc.", "DFT often gives a metal weak moments that the real one lacks, so this one's may not be real."]}, "run_times": {"this_property": ["Our DFT code, r²SCAN single point with density of states (6 atoms, 405 k-points, 2,048-point k-mesh for the density of states, spin-polarised): 24 s on 16 vCPUs (AMD EPYC)."]}}